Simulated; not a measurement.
{"formula": "Cu2ZrTeSeS", "space_group": "C2/m", "property": "Seebeck coefficient against doping and temperature", "of": {"carriers": "holes"}, "method": {"name": "Boltzmann equation at a constant relaxation time, on r²SCAN's bands with spin–orbit coupling", "program": "The DFT code and BoltzTraP2 26.3.1", "known_error": "In our tests on 18 doped crystals with gaps under 1 eV in r²SCAN, it missed 76 measured coefficients by 24 μV/K in the median, and nine in ten by under 100. Our checks add no k-points between the lines that a note describes, so a value can occasionally be off by several times what they show, above all where many bands cross near an edge, as in a supercell."}, "notes": ["The undoped values hang on the gap, and the coefficient above all on the assumption that electrons and holes have the same relaxation time. At 300 K they hold only for a perfect crystal, since a real one's defects can outnumber so few carriers.", "Each mass is that of one parabolic band with as many holes and the same conductivity or Seebeck coefficient. Those are of the holes alone, and count the undoped crystal's own among them.", "While one sign of carrier conducts, the coefficient depends on how the relaxation time changes with energy, and not on its length. The second set of values has scattering in proportion to the density of states, which in doped crystals missed measurements by more, nearly always falling short, and sometimes had the wrong sign.", "The highest power factor is sought among the dopings of 10¹⁷ to 10²¹ per cm³ that give the coefficient the carriers' own sign, and leave the Fermi level within 0.5 eV of the gap.", "Doping only moves the Fermi level in the static crystal's bands, which is crude at 10²¹ per cm³. Phonon drag and polarons are left out, and whether the crystal can be so doped or so heated isn't calculated.", "The remaining notes are on the crystal's structure and ground state.", "r²SCAN puts Cu's and Ag's filled d levels too high, so such a compound's gap is typically 0.6 to 1.1 eV too narrow, and can close."], "caution": "Some of these results are doubtful; see the notes after them.", "structure": {"cell": {"a": 19.474, "b": 3.951, "c": 7.251, "beta": 99.82}, "sites": [["Cu", "4i", 0.0435, 0, 0.1631], ["Cu", "4i", 0.289, 0, 0.5767], ["Zr", "4i", 0.3622, 0, 0.9545], ["Te", "4i", 0.2511, 0, 0.2196], ["Se", "4i", 0.4162, 0, 0.6553], ["S", "4i", 0.0787, 0, 0.869]], "relaxed_in": "r²SCAN", "starting_structure": "a calculated one from the Open Quantum Materials Database"}, "values": {"net_doping_per_cm3": [1e+18, 1e+19, 1e+20, 1e+21], "seebeck_coefficient_microvolt_per_K": {"300 K": [422, 233, 68, null], "600 K": [202, 273, 117, null], "900 K": [130, 172, 149, 53]}, "seebeck_coefficient_with_scattering_by_density_of_states_microvolt_per_K": {"300 K": [375, 189, 53, null], "600 K": [278, 253, 90, null], "900 K": [206, 208, 114, -27]}, "seebeck_coefficient_by_axis_microvolt_per_K": {"best conducting": {"300 K": [424, 234, 68, null], "600 K": [223, 276, 114, null], "900 K": [142, 180, 143, 42]}, "second": {"300 K": [421, 231, 71, null], "600 K": [283, 289, 126, null], "900 K": [221, 239, 172, 66]}, "third": {"300 K": [383, 205, 57, null], "600 K": [-241, 100, 116, null], "900 K": [-226, -161, 140, 102]}}, "conductivity_over_relaxation_time_1e18_per_ohm_m_s": {"300 K": [0.094, 0.93, 8.6, null], "600 K": [0.4, 0.96, 7.9, null], "900 K": [1.6, 1.9, 7.2, 33]}, "conductivity_over_relaxation_time_by_axis_1e18_per_ohm_m_s": {"best conducting": {"300 K": [0.22, 2.2, 20, null], "600 K": [0.91, 2.2, 19, null], "900 K": [3.5, 4.2, 16, 59]}, "second": {"300 K": [0.054, 0.53, 4.9, null], "600 K": [0.21, 0.55, 4.7, null], "900 K": [0.83, 1.0, 4.5, 34]}, "third": {"300 K": [0.009, 0.084, 0.54, null], "600 K": [0.081, 0.088, 0.52, null], "900 K": [0.34, 0.3, 0.53, 4.7]}}, "undoped_seebeck_coefficient_microvolt_per_K": {"300 K": 281, "600 K": 164, "900 K": 123}, "undoped_seebeck_coefficient_with_scattering_by_density_of_states_microvolt_per_K": {"300 K": 441, "600 K": 268, "900 K": 204}, "undoped_seebeck_coefficient_by_axis_microvolt_per_K": {"best conducting": {"300 K": 323, "600 K": 189, "900 K": 137}, "second": {"300 K": 418, "600 K": 261, "900 K": 218}, "third": {"300 K": -359, "600 K": -281, "900 K": -232}}, "undoped_conductivity_over_relaxation_time_1e18_per_ohm_m_s": {"300 K": 0.0084, "600 K": 0.37, "900 K": 1.6}, "undoped_conductivity_over_relaxation_time_by_axis_1e18_per_ohm_m_s": {"best conducting": {"300 K": 0.019, "600 K": 0.83, "900 K": 3.5}, "second": {"300 K": 0.0043, "600 K": 0.19, "900 K": 0.81}, "third": {"300 K": 0.0021, "600 K": 0.088, "900 K": 0.35}}, "undoped_carriers_of_each_sign_per_cm3": {"300 K": 6.6e+16, "600 K": 3.1e+18, "900 K": 1.5e+19}, "fermi_level_below_the_valence_band_top_eV": {"300 K": [-0.06, 0.01, 0.13, null], "600 K": [-0.11, -0.05, 0.11, null], "900 K": [-0.1, -0.07, 0.08, 0.49]}, "conductivity_mass_in_electron_masses": {"300 K": [0.3, 0.3, 0.33, null], "600 K": [0.33, 0.33, 0.36, null], "900 K": [0.37, 0.37, 0.4, 0.86]}, "seebeck_mass_in_electron_masses": {"300 K": [0.59, 0.59, 0.5, null], "600 K": [0.53, 0.53, 0.47, null], "900 K": [0.48, 0.48, 0.45, 0.6]}, "highest_power_factor_over_relaxation_time_1e10_W_per_m_K2_s": {"300 K": 6.1, "600 K": 12, "900 K": 16}, "doping_at_that_power_factor_per_cm3": {"300 K": 3e+19, "600 K": 5e+19, "900 K": 1e+20}, "seebeck_coefficient_at_that_power_factor_microvolt_per_K": {"300 K": 145, "600 K": 167, "900 K": 151}, "gap_of_these_bands_eV": 0.29}, "ground_state": {"method": "r²SCAN", "program": "dft", "energy_above_hull_meV_per_atom": 33, "magnetic_order": "none"}, "notes_on_the_results": {"notes": ["The undoped crystal's own electrons and holes change the coefficient by 10 μV/K or more up to 10¹⁹ per cm³ at 600 K and up to 10¹⁹ at 900 K, and the second set's often at heavier doping and lower temperature too. Those values hang on the gap, and on giving electrons and holes the same relaxation time. r²SCAN usually makes a gap too narrow. HSE06 gives these bands a gap of 0.70 eV.", "The bands have a gap of 0.29 eV, against a gap of 0.33 eV without spin–orbit coupling.", "Within 0.3 eV of their top, the valence bands have maxima at Γ (one valley).", "The sums count the calculated bands' states within 1.2 eV of the band edges, with BoltzTraP2's limit on the Fermi function's argument (fd._FD_XMAX) set to 60. For the second set, our script finds the mean squared velocity at each energy in bins of 0.005 meV, on up to eight randomly shifted k-meshes.", "BoltzTraP2 interpolated the bands from 2,682 k-points that symmetry leaves distinct, and misses further points near the edges by about 1 meV. The crystal's lattice planes lie up to 9.6 Å apart, so each k-point near a band edge was put on a line of 16 across the zone, at right angles to those planes. As a check, the sums were repeated with lines of half as many, and with a Fourier series that is smoother from one line to the next, and on a coarser mesh of the interpolated bands, each time with other random shifts. That changes the given tables of Seebeck coefficients and conductivities by 3% or less, with a coefficient's size taken as at least 86 μV/K and at most 500.", "A null Seebeck coefficient at one doping is where the Fermi level would lie over 0.5 eV beyond the gap, which wasn't calculated.", "The values without an axis are for grains of all orientations side by side. In so low a symmetry the axes are the conductivity's principal ones, which are found anew at each doping and temperature. It can conduct under 5% as well along the third as it does at best, so the coefficient there is of little use, and a few carriers of the other sign can set it."]}, "run_times": {"this_property": ["r²SCAN+SOC single point with band energies, 4 runs (12 atoms, 80 k-points): from 27 s (bands at 48 k-points) to 81 s (bands at 206 k-points) on 16 vCPUs (AMD EPYC), summing to 3.8 min.", "r²SCAN+SOC single point with band energies, 10 runs (12 atoms, 80 k-points): from 83 s (bands at 217 k-points) to 4.2 min (bands at 218 k-points) on 16 vCPUs (Intel Xeon), summing to 29 min.", "BoltzTraP2, band interpolation and Boltzmann transport, 2 runs (12 atoms, 10 bands, 2,682 irreducible k-points): 1.8 to 2.1 min each on 16 vCPUs (AMD EPYC).", "BoltzTraP2, band interpolation and Boltzmann transport, 2 runs (12 atoms, 10 bands): 57 s (1,352 irreducible k-points) and 61 s (2,682 irreducible k-points) on 4 vCPUs (Intel Xeon).", "BoltzTraP2, band interpolation and search for valleys (12 atoms, 10 bands, 513 irreducible k-points): 12 s on 4 vCPUs (AMD EPYC).", "Together these used 10 vCPU-hours."]}}